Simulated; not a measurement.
{"formula": "MgVB4", "space_group": "P6/mmm", "property": "magnetocrystalline anisotropy and orbital moments", "method": {"name": "r²SCAN with spin–orbit coupling, in the projected form, by second variation, summed by tetrahedra", "program": "dft", "known_error": "On 20 ferromagnetic metals in our tests, given their measured structures and orders, it had the measured easy direction for 16 and the anisotropy constant within a factor of two for 10, but another order can reverse its sign. r²SCAN has no unique form for spins that can tilt. On 60 random magnets with small cells, in the DFT code but with smearing, older PAW data and coarser k-meshes, the spin–orbit part in its multicollinear form, which we trust less, differed from the projected form's by a median of 21%, and had the other sign for 6. In the projected form, second variation came within 10% of self-consistent runs for 56 of the 58 of those that had both."}, "notes": ["The anisotropy is for 0 K, and includes the dipolar energy. We haven't tested the orbital moments against measurements.", "The remaining notes are on the crystal's structure and ground state.", "A non-collinear magnetic order, of which none was calculated, may be lower.", "r²SCAN can give a metal moments that are too large, or that the real one lacks, and can choose the wrong order."], "values": {"anisotropy_constant_MJ_per_m3": 0.014, "anisotropy_energy_meV_per_magnetic_atom": 0.0047, "easy_axis": "[120]", "hard_axis": "c", "direction_is_clear_of_the_k_point_error": true, "orbital_moments_μB": {"spins along [120]": {"V": -0.015}, "spins along a": {"V": -0.016}}}, "structure": {"cell": {"a": 2.994, "c": 6.737}, "sites": [["Mg", "1a", 0, 0, 0], ["V", "1b", 0, 0, 0.5], ["B", "4h", "1/3", "2/3", 0.2694]], "relaxed_in": "r²SCAN", "starting_structure": "a calculated one, made by putting other elements into a structure from the Materials Project or the Crystallography Open Database and relaxing it with the learned potential PET-OMat"}, "ground_state": {"method": "r²SCAN", "program": "dft", "energy_above_hull_meV_per_atom": 14, "magnetic_order": "antiferromagnetic"}, "notes_on_the_results": {"notes": ["In the calculated order, spins are opposed in 2/3 of the V–V pairs at 2.99 Å. The real crystal's pattern can be another.", "Spin–orbit coupling is added to the collinear state by second variation. In r²SCAN the spin moments within atomic spheres are V ±0.82 μB.", "The easiest direction is [120]. Spins along a cost 0.0047 meV per magnetic atom more, and along c, the hardest, 0.0136. The barrier between the first two is K = 0.0144 MJ/m³, to within about 0.0034 from the k-points and how they are summed. The order has less symmetry than the crystal, and this is for the domain whose spins are reversed by the shortest step along [110] and kept by that along a.", "In meV per magnetic atom, the energy along a less that along [120] is made of +0.0109 from spin–orbit coupling in second variation with smearing, +0.0011 from removing the smearing and −0.0073 from the dipolar fields between the atoms (without a sample's shape). Half the change in each element's spin–orbit energy is Mg −0.0001, V +0.0108, B +0.0002. That splits what two elements cause together equally between them, and would add up to the first part if second order were exact.", "Orbital moments are means over a site's atoms, projected on orthogonalised (Löwdin) atomic orbitals, in second variation, and positive where parallel to the atom's spin.", "The dipolar part is summed over the spin density of the run without spin–orbit coupling. It leaves out each atom's field on itself, taking an atom to be all the points that lie nearest to it. With touching spheres as the atoms, it would be −0.0072 meV per magnetic atom, in place of −0.0073.", "In its projected form, r²SCAN sees the spin density only along the direction that is being tested, so a tilt of the spins away from that direction has no exchange field.", "The finest k-mesh has 3,200 points. The directions' energies are summed on it by tetrahedra, which have no smearing but converge more slowly with the k-mesh. The density, the spin and orbital moments and the elements' shares have a Gaussian smearing of 0.1 eV. The PAW data and the cutoff, of 429 eV, are the defaults of the DFT code."]}, "run_times": {"this_property": ["r²SCAN single point (12 atoms, 400 k-points, spin-polarised): 10 s on 4 vCPUs (Intel Xeon).", "NumPy and SciPy, dipolar sum over the spin density: 3 s on 4 vCPUs (Intel Xeon).", "r²SCAN single point with force-theorem magnetic anisotropy, continued from the converged state (12 atoms, 400 k-points, 3,200-point k-mesh for the non-self-consistent bands, spin-polarised): 2.0 min on 4 vCPUs (Intel Xeon).", "Together these used 8.9 vCPU-minutes."]}}